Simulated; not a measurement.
{"material": "amorphous SiO₂/largely crystalline HfO₂ with an oxide layer of 75% Al and 25% Y", "family": "dipole layers between amorphous silica and largely crystalline hafnia", "design": {"dopant": "Al", "codopant": "Y", "share": 25}, "added_cations_1e14_per_cm2": {"Al": 5.44, "Y": 1.81}, "method": "Learned potentials made this structure. NEP89 quenched the two films, and PET-MAD relaxed them, and then, with every mass set to 25 u, melted the middle of the stack at 5000 K, held it at 3200 K for 4.5 ps, cooled it to 1400 K in 9 ps and then to 100 K, and relaxed it. r²SCAN at 500 eV (PAW, Γ point, dipole correction) then relaxed it for up to 12 steps, towards 0.12 eV/Å. Atoms tagged 0 stayed where the potentials put them, and those tagged 2 moved as one body. The undoped stacks' and crystalline oxides' values were calculated beforehand in the DFT code, with the same PAW files. A threshold shift is the vacuum step of a blank, which is the same stack with a layer of HfO₂, less this stack's.", "check_against_measurements": "This method missed its check: for six elements, differences between mean shifts were 0.32 V off, where 0.25 was allowed and predicting no change gives 0.44. That supports a large change's direction, and not its size. The other quantities are unchecked. Measured with Al alone, in other stacks: +40 mV for each 10¹⁴/cm² (Suarez-Segovia et al., IEEE Electron Device Letters), and +0.12 V for 0.56 nm of its oxide (Zheng et al., IEEE Transactions on Electron Devices, 2022). Measured with Y alone, in other stacks: −0.14 V for 0.1 nm of its oxide, and −0.22 V for 0.7 nm (Zheng et al., IEEE Transactions on Electron Devices, 2022).", "limits": "There is no silicon channel, gate metal or fixed charge, and the layer was put at the interface by hand. The potentials have no explicit long-range electrostatics. PET-MAD's energies favour large dipoles more than r²SCAN's do, so it probably exaggerates differences between layers. The slab's free faces can set its gap. The melt's height is fixed by an assumed volume for each oxide, which the added thickness mostly repeats.", "note": "This is one small glass. Its step scatters from glass to glass by 0.6 to 1.2 V, depending on the layer, so only the mean of many is a prediction. A state's shares are as the DFT code divides it among the atoms, and another division would give other shares.", "zero_of_the_shifts": "The blank only adds HfO₂ to HfO₂, which should shift nothing, yet its vacuum step lies 0.26 ± 0.05 V from that of the stack with no layer, for an unknown cause. So the zero of these shifts is unsure by about that much, and those from the blank were mostly more negative than the measured ones. This layer's mean shift is negative from the blank and positive from the stack with no layer, so the calculation doesn't show which way it moves a threshold.", "threshold_shift_of_all_cells_V": {"mean": -0.074, "standard_error": 0.081, "cells": 128, "mean_from_the_stack_with_no_layer": 0.19}, "r2SCAN": {"vacuum_step_hafnia_less_silica_eV": -3.323, "slab_gap_eV": 2.021, "highest_filled_state_shares": {"O": 0.95, "Si": 0.04, "Hf": 0.0, "Al": 0.0, "Y": 0.02}, "lowest_empty_state_shares": {"O": 0.4, "Si": 0.0, "Hf": 0.6, "Al": 0.0, "Y": 0.0}, "threshold_shift_V": 1.905, "largest_force_left_eV_per_angstrom": 0.061, "dopants": {"Al": {"effective_coordination_number": 4.11, "oxygen_bond_angstrom": 1.815, "share_of_its_oxygens_on_Si": 0.5, "share_of_its_oxygens_on_Hf": 0.5}, "Y": {"effective_coordination_number": 4.43, "oxygen_bond_angstrom": 2.197, "share_of_its_oxygens_on_Si": 0.82, "share_of_its_oxygens_on_Hf": 0.27}}, "Si_O_Si_bridges": 39, "oxygens_on_one_Si": 18, "O_O_bonds": 0}, "structure_from_the_learned_potentials": {"cell_angstrom": [10.5, 10.5, 29.0], "elements": "O O O O O O Si O O O O O Si Si O O Si O O Si O O Si Si O O O Si O Si Si O O O O O Si O O O Si O O Si Si Si O Si Si Si Si Si O O Si Si O O O O O Si O O Si O O O O O O O Hf O Hf Hf O Hf Hf Hf O Hf O O O O O O O Hf Hf O Hf Hf O O O O Hf O O O Hf O O O O Hf O O O O O Hf O O O Hf Hf Hf O Hf O O O Hf Hf O O O O O O O O O O Hf Hf O O O Hf O O O O Al O Al Al O Y Y Al O O O O O O Al Al O", "tags": "11011101000011110100001111110101011001101010001011111001111110011000000121112121222212212121211121221121211211122111211112222122112212222121112211111111111111111111", "positions_angstrom": [[4.011, 3.338, 12.449], [2.999, 10.452, 10.748], [5.738, 10.232, 6.471], [7.454, 1.733, 15.026], [8.631, 4.645, 16.122], [6.382, 1.924, 11.941], [6.43, 6.566, 7.7], [0.312, 6.374, 11.928], [1.25, 0.537, 7.585], [0.655, 1.933, 5.464], [3.642, 8.702, 6.91], [6.142, 5.999, 9.221], [5.256, 6.668, 14.818], [2.852, 0.396, 14.599], [10.065, 1.33, 9.257], [4.419, 0.222, 14.387], [0.728, 7.141, 8.101], [2.217, 2.024, 9.583], [9.621, 7.134, 5.554], [8.644, 1.46, 8.439], [10.139, 5.967, 7.858], [3.02, 0.403, 5.792], [2.977, 8.361, 16.272], [9.426, 10.082, 12.445], [6.104, 4.423, 11.397], [6.989, 9.879, 14.277], [5.872, 8.358, 12.07], [9.821, 6.059, 13.147], [0.461, 9.756, 5.359], [5.206, 2.969, 11.483], [0.999, 1.764, 8.621], [2.833, 5.782, 11.599], [2.16, 6.698, 7.448], [1.114, 7.223, 9.698], [4.701, 6.112, 13.432], [4.944, 6.432, 6.985], [1.363, 0.512, 5.968], [7.747, 2.21, 9.592], [2.126, 0.247, 13.171], [7.773, 0.113, 8.213], [3.545, 1.092, 9.715], [8.379, 9.39, 6.042], [6.902, 4.215, 13.851], [7.14, 9.61, 7.099], [4.124, 10.233, 6.849], [3.674, 7.267, 7.62], [3.039, 4.393, 14.744], [10.28, 2.947, 6.449], [1.649, 6.88, 11.206], [6.949, 8.636, 13.158], [1.956, 9.842, 11.839], [7.846, 2.037, 11.205], [8.494, 3.388, 11.824], [0.056, 8.493, 7.505], [9.87, 8.713, 6.052], [8.961, 1.046, 15.162], [0.318, 9.867, 11.665], [2.277, 8.253, 11.883], [4.3, 7.77, 15.576], [8.45, 8.783, 12.512], [8.657, 0.754, 11.686], [9.252, 5.818, 6.502], [8.962, 2.128, 6.987], [2.211, 9.534, 15.387], [7.473, 4.525, 12.37], [9.746, 4.379, 5.858], [3.961, 7.389, 9.216], [6.796, 8.162, 7.763], [7.65, 5.815, 6.907], [4.055, 0.388, 8.342], [0.745, 3.134, 7.764], [4.655, 2.18, 10.169], [5.218, 6.697, 22.111], [8.9, 4.228, 19.132], [5.268, 0.477, 18.194], [8.536, 5.842, 17.724], [5.217, 2.813, 23.584], [7.01, 8.195, 19.587], [3.467, 4.109, 23.214], [1.671, 0.273, 18.401], [1.718, 2.813, 23.587], [6.968, 9.36, 23.212], [10.468, 0.33, 21.826], [6.967, 2.859, 21.63], [5.176, 2.385, 15.884], [5.22, 8.065, 23.582], [5.217, 0.005, 23.636], [3.546, 6.677, 18.073], [3.465, 2.858, 21.629], [5.173, 5.511, 18.206], [3.467, 9.359, 23.212], [8.435, 9.549, 19.147], [6.965, 4.109, 23.214], [1.736, 5.596, 17.788], [6.772, 6.797, 18.137], [1.713, 6.955, 19.88], [3.467, 0.331, 21.822], [6.752, 4.174, 17.782], [8.715, 6.695, 22.112], [10.471, 8.11, 21.626], [1.724, 1.7, 19.979], [8.697, 1.767, 20.016], [10.468, 9.357, 23.213], [1.638, 4.173, 19.364], [3.468, 5.582, 21.825], [10.4, 6.559, 18.072], [5.304, 9.417, 19.392], [1.717, 6.695, 22.11], [6.056, 10.035, 16.574], [0.806, 4.347, 16.675], [8.773, 10.452, 16.411], [8.718, 8.064, 23.583], [8.717, 0.006, 23.641], [7.022, 2.997, 19.478], [6.656, 7.568, 14.541], [5.119, 4.191, 19.709], [10.468, 2.857, 21.632], [10.44, 2.964, 19.534], [0.021, 8.12, 19.46], [3.418, 3.008, 19.441], [5.594, 5.513, 15.955], [5.218, 1.446, 22.111], [3.468, 8.108, 21.627], [1.717, 5.255, 23.637], [5.217, 5.255, 23.639], [6.778, 3.713, 15.69], [1.717, 1.445, 22.114], [8.719, 2.814, 23.587], [8.45, 7.798, 16.6], [5.284, 1.71, 19.915], [8.714, 5.255, 23.64], [6.966, 5.581, 21.824], [1.837, 9.487, 19.875], [6.971, 8.11, 21.626], [1.717, 8.063, 23.581], [6.97, 0.333, 21.824], [1.718, 0.004, 23.639], [3.467, 8.145, 19.516], [10.466, 4.109, 23.216], [3.272, 9.263, 17.661], [5.166, 6.934, 20.016], [8.719, 7.04, 19.957], [8.719, 1.446, 22.115], [10.465, 5.581, 21.826], [9.924, 7.248, 14.218], [3.451, 1.383, 18.139], [2.493, 1.66, 15.535], [10.187, 3.968, 15.396], [10.387, 1.394, 18.206], [3.441, 4.855, 13.12], [3.447, 3.138, 15.852], [1.78, 7.274, 16.383], [10.416, 8.502, 15.764], [5.025, 6.712, 10.846], [8.746, 0.55, 18.246], [8.287, 5.915, 12.467], [9.658, 0.031, 14.041], [0.357, 9.304, 17.857], [10.236, 4.664, 13.837], [3.552, 4.059, 17.542], [7.122, 1.451, 18.11], [7.308, 8.936, 15.869], [5.913, 0.718, 15.072], [9.925, 2.253, 15.442]]}, "structure_after_r2SCAN": {"cell_angstrom": [10.5, 10.5, 29.0], "elements": "O O O O O O Si O O O O O Si Si O O Si O O Si O O Si Si O O O Si O Si Si O O O O O Si O O O Si O O Si Si Si O Si Si Si Si Si O O Si Si O O O O O Si O O Si O O O O O O O Hf O Hf Hf O Hf Hf Hf O Hf O O O O O O O Hf Hf O Hf Hf O O O O Hf O O O Hf O O O O Hf O O O O O Hf O O O Hf Hf Hf O Hf O O O Hf Hf O O O O O O O O O O Hf Hf O O O Hf O O O O Al O Al Al O Y Y Al O O O O O O Al Al O", "tags": "11011101000011110100001111110101011001101010001011111001111110011000000121112121222212212121211121221121211211122111211112222122112212222121112211111111111111111111", "positions_angstrom": [[4.072, 3.279, 12.463], [3.042, 10.362, 10.674], [5.738, 10.232, 6.471], [7.54, 1.662, 14.826], [8.714, 4.54, 15.946], [6.39, 1.837, 11.935], [6.43, 6.566, 7.7], [0.316, 6.36, 11.849], [1.25, 0.537, 7.585], [0.655, 1.933, 5.464], [3.642, 8.702, 6.91], [6.142, 5.999, 9.221], [5.346, 6.596, 14.65], [2.91, 0.36, 14.401], [10.059, 1.344, 9.262], [4.472, 0.187, 14.151], [0.728, 7.141, 8.101], [2.203, 1.986, 9.615], [9.621, 7.134, 5.554], [8.644, 1.46, 8.439], [10.139, 5.967, 7.858], [3.02, 0.403, 5.792], [3.062, 8.304, 16.046], [9.463, 9.975, 12.256], [6.149, 4.316, 11.295], [7.069, 9.808, 14.068], [5.896, 8.329, 11.93], [9.85, 5.969, 13.049], [0.461, 9.756, 5.359], [5.232, 2.899, 11.456], [0.999, 1.764, 8.621], [2.811, 5.711, 11.56], [2.16, 6.698, 7.448], [1.129, 7.251, 9.686], [4.748, 6.029, 13.294], [4.944, 6.432, 6.985], [1.363, 0.512, 5.968], [7.719, 2.211, 9.569], [2.097, 0.252, 13.024], [7.773, 0.113, 8.213], [3.538, 1.063, 9.696], [8.379, 9.39, 6.042], [6.907, 4.184, 13.73], [7.14, 9.61, 7.099], [4.124, 10.233, 6.849], [3.674, 7.267, 7.62], [3.027, 4.377, 14.678], [10.28, 2.947, 6.449], [1.671, 6.846, 11.16], [7.018, 8.554, 12.969], [1.974, 9.78, 11.727], [7.84, 1.956, 11.159], [8.529, 3.267, 11.818], [0.056, 8.493, 7.505], [9.87, 8.713, 6.052], [9.042, 0.962, 14.951], [0.352, 9.794, 11.476], [2.298, 8.198, 11.899], [4.403, 7.722, 15.387], [8.519, 8.654, 12.33], [8.628, 0.637, 11.572], [9.252, 5.818, 6.502], [8.962, 2.128, 6.987], [2.299, 9.478, 15.17], [7.507, 4.442, 12.253], [9.746, 4.379, 5.858], [3.961, 7.389, 9.216], [6.796, 8.162, 7.763], [7.65, 5.815, 6.907], [4.055, 0.388, 8.342], [0.745, 3.134, 7.764], [4.651, 2.136, 10.162], [5.323, 6.693, 21.857], [8.98, 4.202, 18.928], [5.383, 0.481, 17.922], [8.646, 5.812, 17.494], [5.322, 2.809, 23.33], [7.124, 8.181, 19.33], [3.573, 4.105, 22.96], [1.777, 0.248, 18.155], [1.823, 2.81, 23.333], [7.074, 9.356, 22.958], [10.573, 0.327, 21.572], [7.073, 2.856, 21.376], [5.25, 2.285, 15.722], [5.326, 8.062, 23.328], [5.323, 0.002, 23.382], [3.636, 6.627, 17.853], [3.571, 2.855, 21.376], [5.267, 5.472, 18.004], [3.573, 9.356, 22.958], [8.606, 9.515, 18.956], [7.071, 4.106, 22.96], [1.826, 5.554, 17.553], [6.878, 6.72, 17.948], [1.818, 6.948, 19.638], [3.573, 0.328, 21.569], [6.821, 4.11, 17.588], [8.821, 6.692, 21.858], [10.576, 8.106, 21.372], [1.817, 1.688, 19.733], [8.823, 1.74, 19.77], [10.573, 9.353, 22.959], [1.766, 4.179, 19.186], [3.574, 5.578, 21.571], [10.505, 6.52, 17.856], [5.438, 9.4, 19.096], [1.823, 6.692, 21.856], [6.135, 9.985, 16.336], [0.793, 4.193, 16.642], [8.864, 10.398, 16.219], [8.824, 8.061, 23.329], [8.823, 0.002, 23.387], [7.141, 2.963, 19.249], [6.745, 7.491, 14.361], [5.207, 4.172, 19.522], [10.574, 2.853, 21.378], [10.566, 2.974, 19.248], [0.105, 8.113, 19.207], [3.522, 2.982, 19.214], [5.676, 5.454, 15.794], [5.324, 1.442, 21.858], [3.574, 8.105, 21.374], [1.823, 5.251, 23.384], [5.323, 5.252, 23.385], [6.859, 3.617, 15.532], [1.823, 1.442, 21.86], [8.824, 2.811, 23.333], [8.523, 7.783, 16.454], [5.399, 1.683, 19.67], [8.819, 5.252, 23.386], [7.072, 5.578, 21.571], [1.94, 9.484, 19.639], [7.077, 8.106, 21.373], [1.823, 8.06, 23.327], [7.076, 0.33, 21.57], [1.824, 0.001, 23.386], [3.565, 8.119, 19.264], [10.572, 4.106, 22.962], [3.354, 9.203, 17.427], [5.267, 6.933, 19.778], [8.823, 7.014, 19.72], [8.825, 1.443, 21.861], [10.571, 5.578, 21.572], [9.891, 7.137, 14.148], [3.553, 1.339, 17.927], [2.57, 1.595, 15.385], [10.277, 3.858, 15.253], [10.494, 1.366, 17.965], [3.44, 4.806, 13.038], [3.531, 3.067, 15.685], [1.861, 7.219, 16.154], [10.498, 8.502, 15.533], [5.018, 6.66, 10.798], [8.867, 0.52, 18.033], [8.334, 5.817, 12.358], [9.717, -0.101, 13.862], [0.473, 9.271, 17.61], [10.349, 4.593, 13.718], [3.644, 3.993, 17.344], [7.251, 1.413, 17.877], [7.38, 8.87, 15.658], [5.987, 0.656, 14.811], [10.037, 2.148, 15.202]]}, "run_times": ["melt and quench of 2 cells with the learned potential PET-MAD, 64 runs (164 atoms): 2,008 to 5,995 s each on 4 vCPUs (AMD EPYC, Intel Xeon).", "r²SCAN relaxation, 128 runs (164 atoms): 88 to 833 s each on 16 vCPUs (AMD EPYC, Intel Xeon).", "HSE06 single point, 4 runs (164 atoms): 411 to 614 s each on 16 vCPUs (AMD EPYC)."]}